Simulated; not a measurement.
{"formula": "RbSn2Br5", "space_group": "I4/mcm", "property": "relaxed structure and ground state", "method": {"name": "optB88-vdW", "program": "VASP 6.6.1", "in_general": "The crystal is relaxed with density functional theory in VASP, a plane-wave PAW code, using optB88-vdW, a nonlocal van der Waals functional, with spin. DFT starts from a learned potential's guess (PET-MAD or PET-OMat) where that lies near the starting structure, and from the starting structure too where the guess goes far. A few collinear magnetic orders are tried wherever a moment survives, and the relaxation keeps the starting symmetry unless such an order lowers it. All this is at 0 K, for perfectly ordered crystals, without zero-point energy, spin–orbit coupling or a Hubbard U. VASP gives the energies, forces and stresses, and our own optimiser moves the atoms and the cell, with the stress corrected for the finite cutoff."}, "structure": {"cell": {"a": 8.41, "c": 14.531}, "sites": [["Rb", "4a", 0, 0, 0.25], ["Sn", "8h", 0.174, 0.674, 0], ["Br", "4c", 0, 0, 0], ["Br", "16l", 0.1576, 0.6576, 0.3632]], "relaxed_in": "optB88-vdW", "starting_structure": "a calculated one from the Materials Project", "before_relaxation": {"space_group": "I4/mcm", "cell": {"a": 8.472, "c": 15.096}, "sites": [["Rb", "4a", 0, 0, 0.25], ["Sn", "8h", 0.1815, 0.6815, 0], ["Br", "4c", 0, 0, 0], ["Br", "16l", 0.1631, 0.6631, 0.3672]]}}, "values": {"volume_Å3_per_atom": 32.12, "density_g_per_cm3": 4.67, "formation_energy_eV_per_atom": -1.12, "band_gap_eV": 2.32, "least_direct_gap_eV": 2.48, "magnetic_order": "none"}, "notes_on_the_results": {"notes": ["Relaxed RbSn₂Br₅: space group I4/mcm, 16 atoms in the primitive cell, 32.12 Å³ per atom, 4.67 g/cm³", "Neighbours: Rb has 10 Br (8 at 3.57 and 2 at 3.63 Å). Sn has 8 Br (2 at 2.82, 2 at 3.11 and 4 at 3.43 Å). Br1 has 4 Sn at 3.11 Å and 2 Rb at 3.63 Å. Br2 has 3 Sn (1 at 2.82 and 2 at 3.43 Å) and 2 Rb at 3.57 Å.", "Formation energy: −1.120 eV per atom, from bcc Rb (space group Im-3m), grey Sn (space group Fd-3m) and solid Br₂ (space group Cmce).", "Magnetism: no moments survive from a start with parallel spins.", "Band gap (optB88-vdW): 2.32 eV, indirect, from a point near k = (0.3, 0.25, 1) to the zone-boundary point k = (0, 0, 1). At their nearest, the two edges' k-points lie 0.29 Å⁻¹ apart. The least direct gap is 2.48 eV, at the zone-boundary point k = (0, 0, 1). Here k is in the reciprocal axes of the conventional cell."]}, "run_times": {"this_calculation": ["VASP, optB88-vdW single point, 2 runs (16 atoms): 91 s (16 k-points, spin-polarised, light settings) and 92 s (36 k-points) on 32 vCPUs (AMD EPYC).", "The learned potential PET-OMat, finite-difference Hessian to precondition DFT's relaxation (16 atoms): 13 s on 4 vCPUs (Intel Xeon).", "VASP, optB88-vdW relaxation (16 atoms, 16 k-points, 5 steps): 3.5 min on 32 vCPUs (AMD EPYC).", "VASP, optB88-vdW single point with band energies (16 atoms, 16 k-points, bands at 79 k-points): 6.0 min on 32 vCPUs (AMD EPYC).", "Together these used 6.7 vCPU-hours."]}}